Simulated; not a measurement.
{"series": "Crystals in Pnma with 4 Ge, 4 Zr and 4 X in the primitive cell: Hall coefficients", "what_changes": "the element X, and at times its site or the structure's type", "about": "These values are gathered from the members' own records, and the series may have further members that aren't given here. A pair of members is compared in the methods that have both. The methods disagree on it if two put it in opposite orders, each by more than any stated margin, and it's otherwise too close to tell if one is within that margin. Signs are counted likewise. A percentage is null where the mean size is within the margin. Agreement between methods doesn't show that they're right.", "quantities": [{"quantity": "the mean weak-field Hall coefficient at 295 K, for equal mean free paths, in 1e-10 m³/C", "methods_and_checks": ["Plane-wave PAW DFT, on perfect crystals at zero pressure, some of which may really be disordered, or stable only at another pressure or temperature. The main method is r²SCAN. Every method takes the main one's 0 K lattice. The transport is semiclassical, and the scattering isn't calculated: all states are assumed to have equal paths. The mean is a third of the Hall tensor's trace, and is negative for electrons. Our Hall coefficients missed their lab check, which was fixed beforehand for equal paths. In 15 nonmagnetic compounds at room temperature, two of them silicides and none an aluminide, the main method's differed from the measured ones by a median 59%, with one sign wrong, and 5 of 14 elements' signs were wrong too. For equal times the compounds' differed by 57%, with no sign wrong. With the phonons' own scattering they differed by 39%, with no sign wrong, in the 14 that gave a value. Most of the measurements are of films or were read off figures, and three doubtful ones were left out. Other studies of three of our worst misses, which we looked for only afterwards, differ from those used by up to tenfold and lie nearer to ours, so these figures may overstate our errors up to twofold."], "members": [{"member": "ZrCuGe (Pnma)", "note": "In HSE06 the program warned of a possible lower state, with a gap or unpaired spins, though true metals can get that warning too. None was searched for.", "r²SCAN": 2.63, "PBEsol": 2.78, "LAK": 2.69, "HSE06": 2.75, "r²SCAN with spin–orbit coupling": 2.65}, {"member": "ZrMoGe (Pnma)", "note": "For a field along at least one axis, the Hall coefficient's sign depends on the scattering. In r²SCAN its bands' parts of the mean Hall coefficient for equal paths nearly cancel, so unequal scattering could change even its sign.", "r²SCAN": -1.0, "PBEsol": -1.89, "LAK": 0.344, "HSE06": 1.77, "r²SCAN with spin–orbit coupling": -0.79}, {"member": "ZrRhGe (Pnma)", "note": "In HSE06 the program warned of a possible lower state, with a gap or unpaired spins, though true metals can get that warning too. None was searched for. In r²SCAN its bands' parts of the mean Hall coefficient for equal paths nearly cancel, so unequal scattering could change even its sign.", "r²SCAN": 0.797, "PBEsol": 0.92, "LAK": 0.655, "HSE06": 0.475, "r²SCAN with spin–orbit coupling": 0.853}, {"member": "ZrPdGe (Pnma)", "note": "In r²SCAN, PBEsol, LAK, HSE06 and r²SCAN with spin–orbit coupling its Fermi surface is small, so a slight shift of its bands or slight doping could change these values greatly. In r²SCAN its bands' parts of the mean Hall coefficient for equal paths nearly cancel, so unequal scattering could change even its sign.", "r²SCAN": -30.8, "PBEsol": -21.0, "LAK": -29.2, "HSE06": -9.84, "r²SCAN with spin–orbit coupling": -33.5}, {"member": "ZrPtGe (Pnma)", "note": "In r²SCAN, PBEsol, LAK, HSE06 and r²SCAN with spin–orbit coupling its Fermi surface is small, so a slight shift of its bands or slight doping could change these values greatly. In r²SCAN its bands' parts of the mean Hall coefficient for equal paths nearly cancel, so unequal scattering could change even its sign.", "r²SCAN": -21.1, "PBEsol": -5.29, "LAK": -21.2, "HSE06": -14.4, "r²SCAN with spin–orbit coupling": -35.7}], "agreement": {"margin": 0.05, "all methods": {"on_each_member's_sign": {"agree": 4, "disagree": 1}, "on_each_pair's_order": {"agree": 8, "disagree": 2}}, "PBEsol against r²SCAN": {"on_each_member's_sign": {"agree": 5, "disagree": 0}, "on_each_pair's_order": {"agree": 10, "disagree": 0}, "mean_difference": 5.0, "mean_absolute_difference_as_percent_of_the_mean_size": 47.5, "mean_absolute_difference_in_changes_between_members_as_percent_of_their_mean_size": 48.5}, "LAK against r²SCAN": {"on_each_member's_sign": {"agree": 4, "disagree": 1}, "on_each_pair's_order": {"agree": 10, "disagree": 0}, "mean_difference": 0.552, "mean_absolute_difference_as_percent_of_the_mean_size": 5.8, "mean_absolute_difference_in_changes_between_members_as_percent_of_their_mean_size": 5.6}, "HSE06 against r²SCAN": {"on_each_member's_sign": {"agree": 4, "disagree": 1}, "on_each_pair's_order": {"agree": 8, "disagree": 2}, "mean_difference": 6.05, "mean_absolute_difference_as_percent_of_the_mean_size": 54.8, "mean_absolute_difference_in_changes_between_members_as_percent_of_their_mean_size": 55.4}, "r²SCAN with spin–orbit coupling against r²SCAN": {"on_each_member's_sign": {"agree": 5, "disagree": 0}, "on_each_pair's_order": {"agree": 9, "disagree": 1}, "mean_difference": -3.4, "mean_absolute_difference_as_percent_of_the_mean_size": 31.2, "mean_absolute_difference_in_changes_between_members_as_percent_of_their_mean_size": 36.5}}}, {"quantity": "the mean weak-field Hall coefficient at 295 K, for equal relaxation times, in 1e-10 m³/C", "methods_and_checks": ["Plane-wave PAW DFT, on perfect crystals at zero pressure, some of which may really be disordered, or stable only at another pressure or temperature. The main method is r²SCAN. Every method takes the main one's 0 K lattice. The transport is semiclassical, and the scattering isn't calculated: all states are assumed to have equal times. The mean is a third of the Hall tensor's trace, and is negative for electrons. Our Hall coefficients missed their lab check, which was fixed beforehand for equal paths. In 15 nonmagnetic compounds at room temperature, two of them silicides and none an aluminide, the main method's differed from the measured ones by a median 59%, with one sign wrong, and 5 of 14 elements' signs were wrong too. For equal times the compounds' differed by 57%, with no sign wrong. With the phonons' own scattering they differed by 39%, with no sign wrong, in the 14 that gave a value. Most of the measurements are of films or were read off figures, and three doubtful ones were left out. Other studies of three of our worst misses, which we looked for only afterwards, differ from those used by up to tenfold and lie nearer to ours, so these figures may overstate our errors up to twofold."], "members": [{"member": "ZrCuGe (Pnma)", "note": "In HSE06 the program warned of a possible lower state, with a gap or unpaired spins, though true metals can get that warning too. None was searched for.", "r²SCAN": 3.61, "PBEsol": 3.58, "LAK": 3.75, "HSE06": 4.15, "r²SCAN with spin–orbit coupling": 3.63}, {"member": "ZrMoGe (Pnma)", "note": "For a field along at least one axis, the Hall coefficient's sign depends on the scattering. In r²SCAN its bands' parts of the mean Hall coefficient for equal paths nearly cancel, so unequal scattering could change even its sign.", "r²SCAN": -1.97, "PBEsol": -2.26, "LAK": -1.74, "HSE06": -1.44, "r²SCAN with spin–orbit coupling": -1.78}, {"member": "ZrRhGe (Pnma)", "note": "In HSE06 the program warned of a possible lower state, with a gap or unpaired spins, though true metals can get that warning too. None was searched for. In r²SCAN its bands' parts of the mean Hall coefficient for equal paths nearly cancel, so unequal scattering could change even its sign.", "r²SCAN": 1.05, "PBEsol": 1.16, "LAK": 0.993, "HSE06": 0.72, "r²SCAN with spin–orbit coupling": 0.974}, {"member": "ZrPdGe (Pnma)", "note": "In r²SCAN, PBEsol, LAK, HSE06 and r²SCAN with spin–orbit coupling its Fermi surface is small, so a slight shift of its bands or slight doping could change these values greatly. In r²SCAN its bands' parts of the mean Hall coefficient for equal paths nearly cancel, so unequal scattering could change even its sign.", "r²SCAN": -28.3, "PBEsol": -28.5, "LAK": -27.5, "HSE06": -5.76, "r²SCAN with spin–orbit coupling": -17.1}, {"member": "ZrPtGe (Pnma)", "note": "In r²SCAN, PBEsol, LAK, HSE06 and r²SCAN with spin–orbit coupling its Fermi surface is small, so a slight shift of its bands or slight doping could change these values greatly. In r²SCAN its bands' parts of the mean Hall coefficient for equal paths nearly cancel, so unequal scattering could change even its sign.", "r²SCAN": -18.3, "PBEsol": -16.5, "LAK": -20.9, "HSE06": -6.49, "r²SCAN with spin–orbit coupling": 16.0}], "agreement": {"margin": 0.05, "all methods": {"on_each_member's_sign": {"agree": 4, "disagree": 1}, "on_each_pair's_order": {"agree": 6, "disagree": 4}}, "PBEsol against r²SCAN": {"on_each_member's_sign": {"agree": 5, "disagree": 0}, "on_each_pair's_order": {"agree": 10, "disagree": 0}, "mean_difference": 0.278, "mean_absolute_difference_as_percent_of_the_mean_size": 4.6, "mean_absolute_difference_in_changes_between_members_as_percent_of_their_mean_size": 5.4}, "LAK against r²SCAN": {"on_each_member's_sign": {"agree": 5, "disagree": 0}, "on_each_pair's_order": {"agree": 10, "disagree": 0}, "mean_difference": -0.297, "mean_absolute_difference_as_percent_of_the_mean_size": 7.2, "mean_absolute_difference_in_changes_between_members_as_percent_of_their_mean_size": 8.5}, "HSE06 against r²SCAN": {"on_each_member's_sign": {"agree": 5, "disagree": 0}, "on_each_pair's_order": {"agree": 9, "disagree": 1}, "mean_difference": 7.02, "mean_absolute_difference_as_percent_of_the_mean_size": 67.2, "mean_absolute_difference_in_changes_between_members_as_percent_of_their_mean_size": 68.6}, "r²SCAN with spin–orbit coupling against r²SCAN": {"on_each_member's_sign": {"agree": 4, "disagree": 1}, "on_each_pair's_order": {"agree": 7, "disagree": 3}, "mean_difference": 9.13, "mean_absolute_difference_as_percent_of_the_mean_size": 86.0, "mean_absolute_difference_in_changes_between_members_as_percent_of_their_mean_size": 96.1}}}, {"quantity": "the transverse magnetoresistance at 295 K, in 10 T and for a path of 10 nm, in %", "methods_and_checks": ["Plane-wave PAW DFT, on perfect crystals at zero pressure, some of which may really be disordered, or stable only at another pressure or temperature. The main method is r²SCAN. Every method takes the main one's 0 K lattice. The transport is semiclassical, and the scattering isn't calculated: all states are assumed to have equal paths. It's a mean over three axes at right angles, and has no lab check."], "members": [{"member": "ZrCuGe (Pnma)", "note": "In HSE06 the program warned of a possible lower state, with a gap or unpaired spins, though true metals can get that warning too. None was searched for.", "r²SCAN": 1.7, "PBEsol": 1.7, "LAK": 1.6, "HSE06": 1.6, "r²SCAN with spin–orbit coupling": 2.4}, {"member": "ZrMoGe (Pnma)", "r²SCAN": 3.2, "PBEsol": 3.2, "LAK": 3.2, "HSE06": 3.2, "r²SCAN with spin–orbit coupling": 4.0}, {"member": "ZrRhGe (Pnma)", "note": "In HSE06 the program warned of a possible lower state, with a gap or unpaired spins, though true metals can get that warning too. None was searched for.", "r²SCAN": 1.1, "PBEsol": 1.1, "LAK": 0.98, "HSE06": 0.79, "r²SCAN with spin–orbit coupling": 1.8}, {"member": "ZrPdGe (Pnma)", "note": "In r²SCAN, PBEsol, LAK, HSE06 and r²SCAN with spin–orbit coupling its Fermi surface is small, so a slight shift of its bands or slight doping could change these values greatly.", "r²SCAN": 5.2, "PBEsol": 4.7, "LAK": 5.5, "HSE06": 6.5, "r²SCAN with spin–orbit coupling": 5.9}, {"member": "ZrPtGe (Pnma)", "note": "In r²SCAN, PBEsol, LAK, HSE06 and r²SCAN with spin–orbit coupling its Fermi surface is small, so a slight shift of its bands or slight doping could change these values greatly.", "r²SCAN": 5.1, "PBEsol": 4.6, "LAK": 5.1, "HSE06": 5.8, "r²SCAN with spin–orbit coupling": 5.5}], "agreement": {"margin": 0.01, "all methods": {"on_each_member's_sign": {"agree": 5, "disagree": 0}, "on_each_pair's_order": {"agree": 10, "disagree": 0}}, "PBEsol against r²SCAN": {"on_each_member's_sign": {"agree": 5, "disagree": 0}, "on_each_pair's_order": {"agree": 10, "disagree": 0}, "mean_difference": -0.2, "mean_absolute_difference_as_percent_of_the_mean_size": 6.1, "mean_absolute_difference_in_changes_between_members_as_percent_of_their_mean_size": 12.9}, "LAK against r²SCAN": {"on_each_member's_sign": {"agree": 5, "disagree": 0}, "on_each_pair's_order": {"agree": 10, "disagree": 0}, "mean_difference": 0.016, "mean_absolute_difference_as_percent_of_the_mean_size": 3.2, "mean_absolute_difference_in_changes_between_members_as_percent_of_their_mean_size": 8.1}, "HSE06 against r²SCAN": {"on_each_member's_sign": {"agree": 5, "disagree": 0}, "on_each_pair's_order": {"agree": 10, "disagree": 0}, "mean_difference": 0.318, "mean_absolute_difference_as_percent_of_the_mean_size": 14.8, "mean_absolute_difference_in_changes_between_members_as_percent_of_their_mean_size": 34.7}, "r²SCAN with spin–orbit coupling against r²SCAN": {"on_each_member's_sign": {"agree": 5, "disagree": 0}, "on_each_pair's_order": {"agree": 10, "disagree": 0}, "mean_difference": 0.66, "mean_absolute_difference_as_percent_of_the_mean_size": 20.2, "mean_absolute_difference_in_changes_between_members_as_percent_of_their_mean_size": 6.9}}}]}